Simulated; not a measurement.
{"formula": "Mo2Pd5Pt5", "space_group": "C2/m", "property": "plasma frequency and Fermi velocity", "method": {"name": "r²SCAN", "program": "The DFT code and BoltzTraP2 26.3.1", "known_error": "In our tests on 28 metals, its plasma frequencies missed the measured ones by 13% in the median and were mostly too high, most of all in the magnets Fe and FeSn, at 1.7 and 2.6 times the measured."}, "notes": ["BoltzTraP2 interpolated the bands from 2378 irreducible k-points. The sums over the Fermi surface are at 300 K, without spin–orbit coupling. The plasma frequency is Drude's, unscreened. All electrons are taken to have one mean free path λ, which isn't calculated. Correlations that make electrons heavier are left out."], "structure": {"cell": {"a": 11.773, "b": 3.9, "c": 8.767, "beta": 116.18}, "sites": [["Mo", "4i", 0.0855, 0, 0.755], ["Pd", "2a", 0, 0, 0], ["Pd", "4i", 0.1633, 0, 0.5017], ["Pd", "4i", 0.2549, 0, 0.2537], ["Pt", "2d", 0, 0.5, 0.5], ["Pt", "4i", 0.3318, 0, 0.0003], ["Pt", "4i", 0.4263, 0, 0.7506]], "relaxed_in": "r²SCAN", "starting_structure": "a calculated one from the Alexandria database"}, "values": {"plasma_frequency_eV": 2.72, "rms_fermi_velocity_1e5_m_per_s": 2.25, "resistivity_times_mean_free_path_1e-16_ohm_m2": 17.2, "lowest_plasma_frequency_eV": 2.47, "highest_plasma_frequency_eV": 2.91, "resistivity_times_mean_free_path_along_best_axis_1e-16_ohm_m2": 15.3, "resistivity_times_mean_free_path_along_worst_axis_1e-16_ohm_m2": 19.4}, "ground_state": {"method": "r²SCAN", "program": "dft", "energy_above_hull_meV_per_atom": 26, "magnetic_order": "none"}, "notes_on_the_results": {"notes": ["The plasma frequency is 2.91 eV along b, 2.77 at 5° from [10−1] and 2.47 at 22° from the normal to the ab plane, with a root mean square of 2.72. On their own k-mesh, these sums have 0.84 states per eV and atom at the Fermi level.", "The resistivity times λ is 15.3 × 10⁻¹⁶ Ω m² along b, 17.3 at 12° from a and 19.4 at 12° from the normal to the ab plane, with a harmonic mean of 17.2."]}, "run_times": {"this_property": ["r²SCAN single point with band energies, 9 runs (12 atoms, 240 k-points): from 9 s (bands at 124 k-points) to 75 s (bands at 320 k-points) on 16 vCPUs, summing to 5.3 min.", "BoltzTraP2, band interpolation and Boltzmann transport, 4 runs (12 atoms, 9 bands): from 5 s (124 irreducible k-points) to 44 s (2,378 irreducible k-points) on 4 vCPUs (AMD EPYC), summing to 62 s.", "Together these used 89 vCPU-minutes."]}}